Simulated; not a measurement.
{"formula": "MgNiSn2", "space_group": "Cmcm", "property": "plasma frequency and Fermi velocity", "method": {"name": "r²SCAN", "program": "The DFT code and BoltzTraP2 26.3.1", "known_error": "In our tests on 28 metals, its plasma frequencies missed the measured ones by 13% in the median and were mostly too high, most of all in the magnets Fe and FeSn, at 1.7 and 2.6 times the measured."}, "notes": ["BoltzTraP2 interpolated the bands from 571 irreducible k-points. The sums over the Fermi surface are at 300 K, without spin–orbit coupling. The plasma frequency is Drude's, unscreened. All electrons are taken to have one mean free path λ, which isn't calculated. Correlations that make electrons heavier are left out.", "The remaining notes are on the crystal's structure and ground state.", "r²SCAN puts grey tin, the reference for Sn, about 0.1 eV per atom too far below white tin, the metal (against the real difference in Mehl et al., arXiv:2010.07168). So a metal's formation energy can be about 0.1 eV too high for each Sn atom, as our fit to measured intermetallics also finds, with a wide scatter. That changes its energy above the hull only where elemental Sn is a competing phase."], "caution": "The crystal's structure or ground state is in some doubt; see the notes after the results.", "values": {"plasma_frequency_eV": 4.99, "rms_fermi_velocity_1e5_m_per_s": 7.09, "resistivity_times_mean_free_path_1e-16_ohm_m2": 15.4, "lowest_plasma_frequency_eV": 4.57, "highest_plasma_frequency_eV": 5.24, "resistivity_times_mean_free_path_along_best_axis_1e-16_ohm_m2": 14.3, "resistivity_times_mean_free_path_along_worst_axis_1e-16_ohm_m2": 17.6}, "structure": {"cell": {"a": 4.023, "b": 10.053, "c": 7.803}, "sites": [["Mg", "4c", 0, 0.063, 0.25], ["Ni", "4c", 0, 0.7837, 0.25], ["Sn", "8f", 0, 0.3563, 0.0468]], "relaxed_in": "r²SCAN", "starting_structure": "a guess, made by putting other elements into a known structure and scaling its cell"}, "ground_state": {"method": "r²SCAN", "program": "dft", "energy_above_hull_meV_per_atom": 90, "magnetic_order": "none"}, "notes_on_the_results": {"notes": ["The plasma frequency is 5.24 eV along b, 5.14 along c and 4.57 along a, with a root mean square of 4.99. On their own k-mesh, these sums have 0.37 states per eV and atom at the Fermi level.", "The resistivity times λ is 14.3 × 10⁻¹⁶ Ω m² along b, 14.5 along c and 17.6 along a, with a harmonic mean of 15.4.", "The remaining notes are on the crystal's structure and ground state.", "Learned potentials relaxed some other structures of this formula and put them higher, and DFT didn't calculate them, so one may still be lower."]}, "run_times": {"this_property": ["r²SCAN single point with band energies (8 atoms, 288 k-points, bands at 90 k-points): 19 s on 4 vCPUs (AMD EPYC).", "r²SCAN single point with band energies, 4 runs (8 atoms, 288 k-points): from 13 s (bands at 571 k-points) to 19 s (bands at 248 k-points) on 16 vCPUs (AMD EPYC), summing to 60 s.", "BoltzTraP2, band interpolation and Boltzmann transport, 3 runs (8 atoms, 6 bands): from 16 s (90 irreducible k-points) to 22 s (571 irreducible k-points) on 4 vCPUs (AMD EPYC), summing to 54 s.", "Together these used 21 vCPU-minutes."]}}